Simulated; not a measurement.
{"formula": "Sc2CrFe3", "space_group": "P6_3/mmc", "property": "relaxed structure and formation energy", "method": {"name": "r²SCAN", "program": "dft", "known_error": "On magnetic metals in our tests, it missed measured formation enthalpies by 0.08 eV per atom and volumes by 2% on average. Its competing phases and elements may have used any of our builds. Put on one zero, their energies agreed within 0.13 meV per atom in nine of ten, but about one magnetic run in fifty ended in another state."}, "notes": ["A learned potential took the relaxation's first steps, and DFT finished it. No distortion of lower symmetry was looked for, except any that an order of spins or orbitals brings, so the crystal may be unstable against one.", "The hull is built from a list of measured and predicted phases of these elements, in the same method. Most of those were relaxed by a learned potential and then loosely by DFT, which in a few left the potential's cell as it was.", "In our tests the cohesive energies of 22 transition metals missed by 0.4 eV per atom on average, and a compound carries its elements' errors in proportion.", "The states at the Fermi level are averaged over about 0.1 eV.", "Our list of phases has no other structure of this formula, so none was compared.", "r²SCAN puts the magnetic metals Cr, Fe and Co too low in energy beside many of their compounds, so one that has been made can seem unstable, most of all where that element is among its competing phases. In our tests, the formation energies of CoSb, Co₂P, Zr₂Co, HfCo₂, FeGe, FeSi and Cr₃Si lay about 0.1 to 0.2 eV per atom above measured ones, but those of Pt's alloys with Cr or Fe (CrPt₃, FePt, FePt₃ and Fe₃Pt) lay about as far below.", "r²SCAN can give a metal moments that are too large, or that the real one lacks, and can choose the wrong order."], "structure": {"cell": {"a": 5.04, "c": 8.215}, "sites": [["Sc", "4f", "1/3", "2/3", 0.0647], ["Cr", "2a", 0, 0, 0], ["Fe", "6h", 0.8274, 0.6548, 0.25]], "relaxed_in": "r²SCAN", "before_relaxation": {"source": "a calculated one from the Alexandria database", "space_group": "P6_3/mmc", "cell": {"a": 4.993, "c": 7.867}, "sites": [["Sc", "4f", "1/3", "2/3", 0.0625], ["Cr", "2a", 0, 0, 0], ["Fe", "6h", 0.8292, 0.6584, 0.25]]}}, "values": {"formation_energy_eV_per_atom": -0.038, "energy_above_hull_meV_per_atom": 85, "cohesive_energy_eV_per_atom": 4.29, "band_gap_eV": 0.0, "states_at_fermi_level_per_eV_per_atom": 0.7, "unenhanced_sommerfeld_coefficient_mJ_per_K2_per_mol_of_atoms": 1.66, "density_g_per_cm3": 5.69, "volume_Å3_per_atom": 15.06, "magnetic_order": "ferrimagnetic", "kind_of_order_is_decided_in_this_method": true, "net_moment_μB_per_formula_unit": 2.83, "dimensions_of_bonding": 3, "is_polar": false, "nearest_neighbours_Å": {"Fe–Fe": 2.43, "Cr–Fe": 2.55, "Sc–Fe": 2.94}, "neighbours": {"Sc": "9 Fe at 2.94 Å, 3 Cr at 2.96 Å and 4 Sc (1 at 3.04 and 3 at 3.10 Å)", "Cr": "6 Fe at 2.55 Å and 6 Sc at 2.96 Å [icosahedron]", "Fe": "4 Fe (2 at 2.43 and 2 at 2.61 Å), 2 Cr at 2.55 Å and 6 Sc at 2.94 Å [icosahedron]"}, "lowest_mixture_of_other_formulas": [{"formula": "ScFe2", "space_group": "Fd-3m", "share_of_atoms": 0.75, "formation_energy_eV_per_atom": -0.164, "structure_is_from": "the Materials Project"}, {"formula": "Cr", "share_of_atoms": 0.167}, {"formula": "Sc", "share_of_atoms": 0.083}], "energy_above_that_mixture_meV_per_atom": 85}, "notes_on_the_results": {"notes": ["The formation energy is relative to hcp Sc (ferromagnetic in r²SCAN, unlike the real metal; the moments lower that metal by about 40 meV per Sc atom), antiferromagnetic bcc Cr and ferromagnetic bcc Fe."]}, "run_times": {"relaxation_and_ground_state": ["The learned potential PET-OMat, first guess at the structure, which DFT may not use (12 atoms): 10 s on 4 vCPUs (AMD EPYC).", "r²SCAN single point (12 atoms, 75 k-points, spin-polarised): 1.9 min on 4 vCPUs (AMD EPYC).", "r²SCAN relaxation, 5 runs (12 atoms, spin-polarised): from 13 s (320 k-points, 2 steps) to 1.7 min (320 k-points, 6 steps) on 16 vCPUs (AMD EPYC), summing to 3.0 min.", "r²SCAN single point, 5 runs (12 atoms, 320 k-points, light settings): from 9 s to 32 s (spin-polarised) on 4 vCPUs (AMD EPYC), summing to 87 s.", "r²SCAN single point, 22 runs (spin-polarised): from 11 s (12 atoms, 320 k-points, light settings) to 63 s (24 atoms, 160 k-points, light settings) on 16 vCPUs (AMD EPYC), summing to 9.2 min.", "r²SCAN single point with band energies (12 atoms, 600 k-points, bands at 125 k-points, spin-polarised): 29 s on 16 vCPUs (AMD EPYC).", "Together these used 3.6 vCPU-hours."]}}